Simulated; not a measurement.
{"formula": "K4SnO4", "space_group": "P-1", "property": "surface energy and band edges", "of": {"face": "(-1 1 3)", "termination": "O, with K at 0.17 Å beneath it as cut"}, "method": {"name": "r²SCAN on a slab, with HSE06 for the band edges that are marked so", "program": "dft", "known_error": "In our tests on ten faces, ionisation energies were on average 0.4 eV off in HSE06 and 0.8 in r²SCAN, and up to 1.1 and 1.7 too low (MgO), and seven faces' affinities 0.3 and 0.4 eV off on average, and up to 0.9 and 1.2; the surface energy is untested."}, "notes": ["The band edges are the crystal's own, and leave out the face's states in the gap.", "The cut breaks 12.5 K–O (2.61 to 3.47 Å) and 1.4 Sn–O (1.98 Å) bonds per nm², for the two new faces together.", "The slab is bare and stoichiometric. A learned potential (PET-OMat) chose its cut and starting positions, from which r²SCAN relaxed it, with its middle held. A reconstruction may have been missed.", "The values leave out spin–orbit coupling.", "The remaining notes are on the crystal's structure and ground state.", "The gap in r²SCAN is typically 20 to 30% too narrow, by our tests."], "caution": "Some of these results are doubtful; see the notes after them.", "values": {"surface_energy_J_per_m2": 0.64, "ionisation_energy_eV": 4.41, "electron_affinity_eV": 1.43, "ionisation_energy_hse06_eV": 5.14, "electron_affinity_hse06_eV": 1.13, "gap_at_face_eV": 0.3, "filled_surface_states_above_valence_top_eV": 1.89, "empty_surface_states_below_conduction_bottom_eV": 0.8, "tensile_surface_stress_averaged_over_directions_N_per_m": 0.2, "outer_atoms_move_out_from_slab_middle_A": {"O": -0.38}}, "structure": {"cell": {"a": 6.502, "b": 6.516, "c": 9.736, "alpha": 71.77, "beta": 79.76, "gamma": 67.15}, "sites": [["K", "2i", 0.2224, 0.4604, 0.1157], ["K", "2i", 0.2417, 0.2622, 0.5258], ["K", "2i", 0.2573, 0.9129, 0.3314], ["K", "2i", 0.2746, 0.0112, 0.9409], ["Sn", "2i", 0.2785, 0.6549, 0.7467], ["O", "2i", 0.0327, 0.7964, 0.8787], ["O", "2i", 0.1324, 0.66, 0.585], ["O", "2i", 0.4641, 0.3419, 0.8544], ["O", "2i", 0.4679, 0.8468, 0.6921]], "relaxed_in": "r²SCAN", "starting_structure": "a measured one from the Crystallography Open Database", "slab": {"atoms": 144, "thickness_A": 19.9, "surface_cell": {"a": 10.85, "b": 13.57, "gamma": 101.0}}}, "ground_state": {"method": "r²SCAN", "program": "dft", "energy_above_hull_meV_per_atom": 0, "magnetic_order": "none"}, "notes_on_the_results": {"notes": ["Another cut of this face, which the learned potential puts about as low or lower, wasn't calculated to the end or failed a check."]}, "run_times": {"this_property": ["The learned potential PET-OMat, first guess at the structure, which DFT may not use (18 atoms): 11 s on 4 vCPUs (AMD EPYC).", "The learned potential PET-OMat, screening and relaxations of candidate slabs, 3 runs (at most 128 atoms): from 2.1 min (1 face) to 10 min (20 faces) on 16 vCPUs, summing to 15 min.", "r²SCAN relaxation in a fixed cell (54 atoms, 6 k-points, cell with vacuum, 6 steps): 4 s on one H100 GPU.", "r²SCAN single point, 3 runs: from 16 s (18 atoms, 40 k-points) to 64 s (54 atoms, 8 k-points, cell with vacuum) on 4 vCPUs (Intel Xeon), summing to 2.3 min.", "r²SCAN relaxation in a fixed cell, 7 runs (cell with vacuum): from 56 s (72 atoms, 6 k-points, 4 steps) to 8.4 min (144 atoms, 4 k-points, 13 steps) on 16 vCPUs, summing to 25 min.", "r²SCAN single point, 10 runs: from 11 s (54 atoms, 4 k-points, cell with vacuum) to 4.1 min (144 atoms, 9 k-points, cell with vacuum) on 16 vCPUs, summing to 17 min.", "r²SCAN single point (18 atoms, 40 k-points): 19 s on 4 vCPUs (Intel Xeon).", "r²SCAN single point with band energies, 4 runs (cell with vacuum): from 46 s (72 atoms, 8 k-points, bands at 17 k-points) to 6.5 min (144 atoms, 9 k-points, bands at 14 k-points) on 16 vCPUs, summing to 18 min.", "r²SCAN single point with band energies, 2 runs (18 atoms, bands at 1 k-point): 13 s (24 k-points) and 16 s (32 k-points) on 4 vCPUs (Intel Xeon).", "HSE06 single point with band energies (18 atoms, 32 k-points, bands at 1 k-point): 25 s on 16 vCPUs (Intel Xeon).", "HSE06 single point, 2 runs (4 k-points, cell with vacuum): 99 s (54 atoms) and 12 min (90 atoms) on 16 vCPUs (Intel Xeon).", "Together these used 24 vCPU-hours and 4 s of an H100.", "These runs were for 4 cuts of its faces together."]}}